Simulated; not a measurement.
{"formula": "CdTe", "space_group": "F-43m", "property": "point defect", "of": {"defect": "interstitial H"}, "method": {"name": "HSE06 supercell at one k-point, with the atoms relaxed from where r²SCAN+rVV10 left them after a search in PBEsol, and corrected for its size, with r²SCAN+rVV10's changes of energy in a larger supercell of 128 atoms", "program": "VASP 6.6.1, with our DFT code for the band gap and the permittivities, and pydefect 0.10.1 for the correction", "known_error": "Hydrogen's levels were 0.09 eV from measured ones on average in eight semiconductors; those tests had no larger supercell and no relaxation in the hybrid."}, "notes": ["Charges from +1 to −1 were calculated, in a supercell of 54 atoms whose images lie 13.8 Å apart. There, at one mean-value k-point, away from Γ, VASP relaxed eleven defect structures with PBEsol, and then, with r²SCAN+rVV10, the best at each charge that the defect held. A relaxation stops, often at its first step in the second functional, once it is predicted to gain under 4 meV more in the first or 8 meV in the second, and that gain is counted. One that runs out of steps may have up to 50 meV left. The size correction (after Kumagai and Oba) uses a static permittivity of 10.5.", "Only the nearest neighbours are listed, so longer bonds may be left out.", "The remaining notes are on the crystal's structure and ground state.", "Without spin–orbit coupling, a narrow gap in r²SCAN+rVV10 of a compound of Sb, Te, Hg or Tl can be too wide as well as too narrow.", "With spin–orbit coupling a gap in r²SCAN+rVV10 is usually too narrow, so it needn't be nearer the real one than the gap without."], "structure": {"cell": {"a": 6.52}, "sites": [["Cd", "4a", 0, 0, 0], ["Te", "4c", 0.25, 0.25, 0.25]], "relaxed_in": "r²SCAN+rVV10", "starting_structure": "a measured one from the Crystallography Open Database"}, "values": {"host_band_gap_eV": 1.57, "stable_charges": [1, -1], "transition_levels": [{"charges": "+1/-1", "above_valence_band_eV": 1.34, "below_conduction_band_eV": 0.23}]}, "ground_state": {"method": "r²SCAN+rVV10", "program": "our DFT code", "energy_above_hull_meV_per_atom": 0, "magnetic_order": "none"}, "notes_on_the_results": {"notes": ["VASP then relaxed the perfect cell and four of the defect's structures in HSE06, on the same lattice but without dispersion forces. The perfect cell's atoms hardly moved. The valence-band top is the perfect cell's highest level, moved by r²SCAN's step from its k-point to the true top, and the gap of 1.6 eV is HSE06's by our DFT code. These values leave out spin–orbit coupling, which narrows the ground state's gap by 0.26 eV.", "With r²SCAN+rVV10, VASP also relaxed the states that are stable or nearly so in a larger supercell, of 128 atoms whose images lie 18.4 Å apart, and corrected them likewise. That changed their energies by −0.05 eV at +1, −0.09 eV at 0 and +0.01 eV at −1. HSE06 wasn't run in that cell, and its energies at those charges are given the same changes.", "As the Fermi level rises through the gap, the defect's charge goes from +1 to −1. (+1/−1) lies 1.34 eV above the valence-band top and 0.23 eV below the conduction-band bottom. It takes more than one electron at once (negative U), and there the charge 0 lies 0.22 eV higher by a hydrogen-like estimate.", "Counting from the valence-band top, the study from r²SCAN+rVV10's energies, in the same gap, has (+1/−1) at 1.15 eV.", "At a charge of +1, it has 1 Te at 1.68 Å. At a charge of −1, it has 2 Cd at 1.97 Å, and 2 Cd atoms have moved 0.8 Å towards it.", "The defect's own relaxation in HSE06 gained 0.01 eV at +1, 0.00 eV at 0 and 0.01 eV at −1.", "From H₂ gas at 1000 K and 1 bar, whatever else that would form, H⁺ costs 0.98 eV with the Fermi level at the valence-band top."]}, "run_times": {"this_property": ["Our DFT code, r²SCAN single point, 2 runs (2 atoms): 2 s (5×5×5 k-mesh) and 3 s (8×8×8 k-mesh) on 4 vCPUs (Intel Xeon 6975P-C).", "Our DFT code, r²SCAN single point with band energies, 3 runs (2 atoms): from 3 s (7×7×7 k-mesh, bands at 4 k-points) to 5 s (5×5×5 k-mesh, bands at 2 k-points) on 4 vCPUs, summing to 12 s.", "Our DFT code, HSE06 single point (2 atoms, 6×6×6 k-mesh): 4 s on 16 vCPUs (AMD EPYC).", "Our DFT code, r²SCAN DFPT Γ-point phonons, permittivity and Born charges with their ground state (2 atoms, 7×7×7 k-mesh, 10×10×10 k-mesh for the density and further k-points of its own for the field's response): 36 s on 4 vCPUs (AMD EPYC).", "pydefect, finite-size charge corrections, 19 runs: 2 to 3 s each on 4 vCPUs, summing to 40 s.", "Its runs, timed or not, include those on the perfect crystal, and the semilocal search for the defect's structures."]}}